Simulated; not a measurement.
{"formula": "Zr5N6", "space_group": "C2/m", "property": "vacancy", "of": {"defect": "N vacancy", "site": ["N", "8j", 0.2366, 0.175, 0.2395], "charge": 0}, "method": {"name": "r²SCAN supercell, relaxed in a fixed cell", "program": "dft", "known_error": "In 25 pure metals the vacancy's energy was 0.3 eV from the measured one on average and up to 1.1 eV off; no alloy or metallic compound was checked, and of magnetic compounds only two oxides, whose O vacancies were 0.3 and 0.9 eV too high."}, "notes": ["It is in a supercell of 66 atoms that repeats every 9.7 Å.", "In the compound the chemical potential of N is at most its element's, and wherever it is lower, the vacancy costs less by as much.", "An element's sites are numbered in the order in which the structure lists them."], "values": {"formation_energy_with_its_atom_put_in_its_element_eV": 3.69, "the_same_with_no_atom_moved_eV": 4.19, "element_as": "N₂ molecules", "change_of_net_moment_muB": 0.0}, "structure": {"cell": {"a": 5.59, "b": 9.662, "c": 5.563, "beta": 109.37}, "sites": [["Zr", "2a", 0, 0, 0], ["Zr", "4g", 0, 0.34, 0], ["Zr", "4h", 0, 0.167, 0.5], ["N", "4i", 0.2356, 0, 0.7567], ["N", "8j", 0.2366, 0.175, 0.2395]], "relaxed_in": "r²SCAN", "starting_structure": "a calculated one from the Alexandria database"}, "ground_state": {"method": "r²SCAN", "program": "dft", "energy_above_hull_meV_per_atom": 28, "magnetic_order": "none"}, "notes_on_the_results": {"notes": ["Of the sites that DFT relaxed, the cheapest is N2.", "Relaxing moves the nearest atoms: 5 Zr by 0.01 to 0.16 Å outwards.", "A learned potential (PET-OMat) gave DFT its first guesses, and found no other low minimum by pushing the atoms around this vacancy. Also relaxed: N1, 0.02 eV higher (its largest move is Zr's 0.12 Å)."]}, "run_times": {"this_property": ["The learned potential PET-OMat, relaxations of a supercell with a vacancy (65 atoms, 2 defect positions): 23 s on 16 vCPUs (AMD EPYC).", "r²SCAN relaxation in a fixed cell, 2 runs (65 atoms, 3×3×3 k-mesh, 5 steps): 38 to 43 s each on 16 vCPUs (AMD EPYC).", "r²SCAN relaxation in a fixed cell (66 atoms, 3×3×3 k-mesh, 5 steps): 5 s on one H100 GPU.", "r²SCAN single point, 3 runs (65 atoms): from 91 s (3×3×3 k-mesh, spin-polarised) to 3.5 min (180 k-points) on 16 vCPUs (Intel Xeon), summing to 7.2 min.", "r²SCAN single point (65 atoms, 3×3×3 k-mesh, spin-polarised): 6 s on one H100 GPU.", "r²SCAN single point, 6 runs: from 12 s (11 atoms, 162 k-points) to 5.0 min (65 atoms, 3×3×3 k-mesh, spin-polarised) on 4 vCPUs, summing to 16 min.", "Together these used 3.4 vCPU-hours and 11 s of an H100.", "Its runs, timed or not, include those on the perfect crystal, but not any shared ones behind its element's energy."]}}